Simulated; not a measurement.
{"formula": "LuSeBr", "space_group": "Pmmn", "property": "spin–orbit splittings at the band edges", "method": {"name": "r²SCAN with spin–orbit coupling", "program": "dft", "known_error": "In our tests on 11 semiconductors with no atom heavier than tellurium, r²SCAN's split-off energies were typically 5% under the measured ones (in Carrier and Wei, arXiv:cond-mat/0403409), while its gaps are usually too narrow, and its spin splittings have had only one test against measurement (Sakano et al., arXiv:1205.3005)."}, "notes": ["The bands, and so the gap, were made self-consistent with spin–orbit coupling, with no atom moved.", "The crystal has an inversion, which with time reversal keeps every level twofold, so no band's spins are split.", "The remaining notes are on the crystal's structure and ground state.", "The gap in r²SCAN+rVV10 is typically 20 to 30% too narrow, by our tests."], "caution": "Some of these results are doubtful; see the notes after them.", "values": {"r²SCAN_gap_without_the_coupling_eV": 2.6, "r²SCAN_gap_with_the_coupling_eV": 2.5, "valence_top_at": "Γ", "conduction_bottom_at": "Γ", "valence_spin_splitting_meV": 0, "valence_spin_splitting_coefficient_α_eV_Å": 0, "conduction_spin_splitting_meV": 0, "conduction_spin_splitting_coefficient_α_eV_Å": 0}, "structure": {"origin_choice": 2, "cell": {"a": 3.986, "b": 5.524, "c": 7.901}, "sites": [["Lu", "2a", 0.25, 0.25, 0.1399], ["Se", "2b", 0.25, 0.75, 0.109], ["Br", "2b", 0.25, 0.75, 0.6207]], "relaxed_in": "r²SCAN+rVV10", "starting_structure": "a calculated one, made by putting other elements into a structure from the Materials Project or the Crystallography Open Database and relaxing it with the learned potential PET-OMat"}, "ground_state": {"method": "r²SCAN+rVV10", "program": "dft", "energy_above_hull_meV_per_atom": 0, "magnetic_order": "none"}, "notes_on_the_results": {"notes": ["Without the coupling, the valence edge at Γ has three levels within 362 meV. With it, the second pair of levels there lies 202 meV lower than the first, and the third 622 meV lower. The closest fit to one threefold level has a split-off energy of 451 meV. That doesn't count as a value, since levels so far apart may be unrelated, and fit by chance.", "Without the coupling, the conduction edge isn't a threefold level that lies clear of the other bands, so it gets no split-off energy.", "The remaining notes are on the crystal's structure and ground state.", "The crystal's relaxation moved far from the starting structure."]}, "run_times": {"this_property": ["r²SCAN single point, 2 runs (6 atoms): 10 s (48 k-points) and 13 s (210 k-points) on 4 vCPUs (Intel Xeon).", "r²SCAN single point with band energies, 3 runs (6 atoms, 48 k-points): from 9 s (bands at 8 k-points) to 18 s (bands at 87 k-points) on 4 vCPUs (Intel Xeon), summing to 36 s.", "r²SCAN+SOC single point with band energies (6 atoms, 48 k-points, with a search for the band edges over many further k-points): 10 s on 16 vCPUs (Intel Xeon).", "Together these used 6.6 vCPU-minutes."]}}